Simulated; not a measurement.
{"formula": "Sr2CuO2I2", "space_group": "I4/mmm", "property": "altermagnetism and spin splitting", "method": {"name": "r²SCAN+U+rVV10 (U = 3 eV on Cu)", "program": "dft", "known_error": "Its classing of a given order agreed with a second analysis for all 137 antiferromagnets in our tests, so it is as sure as the calculated order and structure."}, "notes": ["In the calculated order, spins are opposed in all of the Cu–Cu pairs at 4.03 Å and in none at 5.70 Å. The real crystal's pattern can be another.", "The values leave out spin–orbit coupling.", "The remaining notes are on the crystal's structure and ground state.", "In our tests on ten oxides and oxychlorides of divalent Cu, the gap in r²SCAN with a U missed measured ones by 0.4 eV on average, and was from 1.0 too narrow to 0.4 too wide.", "With spin–orbit coupling a gap in r²SCAN+U+rVV10 is usually too narrow, so it needn't be nearer the real one than the gap without.", "r²SCAN+U+rVV10 can choose the wrong magnetic order, or give one to a crystal that really has none."], "structure": {"cell": {"a": 4.03, "c": 19.755}, "sites": [["Sr", "4e", 0, 0, 0.417], ["Cu", "2a", 0, 0, 0], ["O", "4c", 0, 0.5, 0], ["I", "4e", 0, 0, 0.1702]], "relaxed_in": "r²SCAN+U+rVV10 (U = 3 eV on Cu)", "starting_structure": "a calculated one from the Materials Project"}, "values": {"is_altermagnet": false, "largest_spin_moment_within_a_sphere_μB": 0.58}, "ground_state": {"method": "r²SCAN+U+rVV10", "program": "dft", "energy_above_hull_meV_per_atom": 0, "magnetic_order": "antiferromagnetic"}, "notes_on_the_results": {"notes": ["It isn't an altermagnet, since a translation takes one spin's atoms to the other's, which makes the two spins' bands the same at every k-point. None of the orders that were searched is one."]}}